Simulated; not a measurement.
{"formula": "KCuO", "space_group": "I4/mmm", "property": "relaxed structure and formation energy", "method": {"name": "r²SCAN", "program": "dft", "known_error": "On oxides and halides in our tests, it missed measured formation enthalpies by 0.07 eV per atom and volumes by 1% on average. Its competing phases and elements may have used one too. Put on one zero, their energies agreed within 0.13 meV per atom in nine of ten, but about one magnetic run in fifty ended in another state."}, "notes": ["A learned potential took the relaxation's first steps, and DFT finished it. No distortion of lower symmetry was looked for, except any that an order of spins or orbitals brings, so the crystal may be unstable against one.", "The hull is built from a list of measured and predicted phases of these elements, in the same method. Most of those were relaxed by a learned potential and then loosely by DFT, which in a few left the potential's cell as it was.", "In our tests the cohesive energies of 22 transition metals missed by 0.4 eV per atom on average, and a compound carries its elements' errors in proportion.", "The formation energy is relative to bcc K, fcc Cu and O₂ molecules.", "r²SCAN binds monovalent Cu in oxides too weakly against divalent Cu and the metal, by about 0.1 eV for each Cu atom in our test against measurement. So it makes Cu₂O unstable against CuO and Cu, though the real one is stable.", "r²SCAN puts Cu's and Ag's filled d levels too high, so such a compound's gap is typically 0.8 to 1.5 eV too narrow, and can close."], "values": {"formation_energy_eV_per_atom": -1.091, "energy_above_hull_meV_per_atom": 0, "cohesive_energy_eV_per_atom": 3.62, "band_gap_eV": 1.6, "gap_is_direct": false, "least_direct_gap_eV": 1.7, "density_g_per_cm3": 3.36, "volume_Å3_per_atom": 19.55, "magnetic_order": "none", "dimensions_of_bonding": 3, "is_polar": false, "nearest_neighbours_Å": {"Cu–O": 1.82, "K–O": 2.7}, "neighbours": {"K": "4 O (2 at 2.70 and 2 at 2.76 Å) [KO₄, with angles of 94, 99 and 168°]", "Cu": "2 O at 1.82 Å (180° apart) and 2 Cu at 2.57 Å", "O": "2 Cu at 1.82 Å (90° apart) and 4 K (2 at 2.70 and 2 at 2.76 Å) [OCu₂K₄ octahedron, angles 81 to 94°]"}, "shortest_distances_of_other_pairs_Å": {"K–Cu": 3.37, "K–K": 3.5}, "lowest_mixture_of_other_formulas": [{"formula": "K3Cu5O4", "space_group": "P2_1/c", "share_of_atoms": 0.667, "formation_energy_eV_per_atom": -0.95, "structure_is_from": "the Materials Project"}, {"formula": "K3CuO2", "space_group": "P4_12_12", "share_of_atoms": 0.333, "formation_energy_eV_per_atom": -1.193, "structure_is_from": "the Materials Project"}], "energy_above_that_mixture_meV_per_atom": -60}, "measured": ["Measured at an unlisted temperature: a = 9.350 Å and c = 5.440 Å (Fischer et al., Zeitschrift für anorganische und allgemeine Chemie 585, 75, 1990; COD 1536952). The relaxed volume is 1.4% smaller. In the measured cell, the relaxed fractional coordinates put every atom within 0.03 Å of its measured place.", "Measured on KCuO (KAgO type, I-4m2): density 3.32 g/cm³ (X-ray density).", "Measured: volume 19.82 Å³/atom (diffraction)."], "structure": {"cell": {"a": 9.246, "c": 5.487}, "sites": [["K", "8i", 0.3105, 0, 0], ["Cu", "8h", 0.3609, 0.3609, 0], ["O", "8j", 0.2218, 0.5, 0]], "relaxed_in": "r²SCAN", "before_relaxation": {"source": "a measured one from the Crystallography Open Database", "space_group": "I4/mmm", "cell": {"a": 9.35, "c": 5.44}, "sites": [["K", "8i", 0.3134, 0, 0], ["Cu", "8h", 0.3602, 0.3602, 0], ["O", "8j", 0.2212, 0.5, 0]]}}, "notes_on_the_results": {"notes": ["Another structure of this formula, one built by analogy with a form of CsCuO, in space group Cmcm, lies 20 meV per atom above the crystal.", "The relaxed crystal is itself among the listed phases, one from the Materials Project, and the Materials Project or the COD lists a sample in its space group.", "No moments survive from a start with parallel spins.", "The band gap is indirect, from the zone-boundary point k = (1, 0, 0) to Γ. The least direct gap lies at Γ. Here k is in the reciprocal axes of the conventional cell."]}, "run_times": {"relaxation_and_ground_state": ["r²SCAN single point, 2 runs (12 atoms): 9 s (45 k-points, spin-polarised) and 11 s (160 k-points) on 4 vCPUs (Intel Xeon).", "r²SCAN relaxation (12 atoms, 45 k-points, 5 steps): 10 s on 4 vCPUs (Intel Xeon 6975P-C).", "r²SCAN single point with band energies, 2 runs (12 atoms, 45 k-points): 7 s (bands at 12 k-points) and 17 s (bands at 36 k-points) on 4 vCPUs (AMD EPYC).", "Together these used 3.6 vCPU-minutes."]}}